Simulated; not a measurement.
{"formula": "Ba3CaRhO6", "space_group": "R-3c", "property": "relaxed structure and formation energy", "method": {"name": "r²SCAN", "program": "dft", "known_error": "On oxides and halides in our tests, it missed measured formation enthalpies by 0.07 eV per atom and volumes by 1% on average. Its competing phases and elements may have used any of our builds. Put on one zero, their energies agreed within 0.13 meV per atom in nine of ten, but about one magnetic run in fifty ended in another state."}, "notes": ["A learned potential took the relaxation's first steps, and DFT finished it. No distortion of lower symmetry was looked for, except any that an order of spins or orbitals brings, so the crystal may be unstable against one.", "The hull is built from a list of measured and predicted phases of these elements, in the same method. Most of those were relaxed by a learned potential and then loosely by DFT, which in a few left the potential's cell as it was.", "In our tests the cohesive energies of 22 transition metals missed by 0.4 eV per atom on average, and a compound carries its elements' errors in proportion.", "The formation energy is relative to bcc Ba, fcc Ca, fcc Rh and O₂ molecules.", "Our list of phases has no other structure of this formula, so none was compared.", "The calculation leaves out spin–orbit coupling, which is strong on Rh, and can change or remove the moments, and with them the order and any gap.", "r²SCAN can choose the wrong magnetic order, or give one to a crystal that really has none."], "caution": "Some of these results are doubtful; see the notes after them.", "structure": {"cell": {"a": 10.241, "c": 11.7}, "sites": [["Ba", "18e", 0.3634, 0, 0.25], ["Ca", "6a", 0, 0, 0.25], ["Rh", "6b", 0, 0, 0], ["O", "36f", 0.0186, 0.168, 0.3943]], "relaxed_in": "r²SCAN", "before_relaxation": {"source": "a guess, made by putting other elements into another crystal's structure, and relaxing or resizing it with learned potentials", "space_group": "R-3c", "cell": {"a": 10.2, "c": 11.679}, "sites": [["Ba", "18e", 0.3644, 0, 0.25], ["Ca", "6a", 0, 0, 0.25], ["Rh", "6b", 0, 0, 0], ["O", "36f", 0.0197, 0.169, 0.3939]]}}, "values": {"formation_energy_eV_per_atom": -2.519, "energy_above_hull_meV_per_atom": 0, "cohesive_energy_eV_per_atom": 5.31, "band_gap_eV": 0.15, "gap_is_direct": true, "least_direct_gap_eV": 0.15, "density_g_per_cm3": 6.1, "volume_Å3_per_atom": 16.1, "magnetic_order": "ferromagnetic", "kind_of_order_is_decided_in_this_method": false, "net_moment_μB_per_formula_unit": 1.0, "dimensions_of_bonding": 3, "is_polar": false, "nearest_neighbours_Å": {"Rh–O": 2.05, "Ca–O": 2.35, "Ba–O": 2.7}, "neighbours": {"Ba": "8 O at 2.70 to 2.88 Å", "Ca": "6 O at 2.35 Å [distorted CaO₆ trigonal prism]", "Rh": "6 O at 2.05 Å [RhO₆ octahedron]", "O": "1 Rh at 2.05 Å, 1 Ca at 2.35 Å and 4 Ba at 2.70 to 2.88 Å"}, "shortest_distances_of_other_pairs_Å": {"Ca–Rh": 2.92, "Ba–Rh": 3.41, "Ba–Ca": 3.72, "Ba–Ba": 3.81}, "lowest_mixture_of_other_formulas": [{"formula": "Ba5Rh2O9", "space_group": "P321", "share_of_atoms": 0.485, "formation_energy_eV_per_atom": -2.247, "structure_is_by_analogy": true}, {"formula": "Ba4RhO6", "space_group": "R-3c", "share_of_atoms": 0.333, "formation_energy_eV_per_atom": -2.388, "structure_is_by_analogy": true}, {"formula": "CaO", "space_group": "Fm-3m", "share_of_atoms": 0.182, "formation_energy_eV_per_atom": -3.219, "structure_is_from": "the Materials Project"}], "energy_above_that_mixture_meV_per_atom": -49}, "notes_on_the_results": {"notes": ["Through its 8 O, Ba shares faces with 4 Ba and 2 Rh, edges with 4 Ba and 3 Ca, and corners with 4 Ba, 2 Ca and 2 Rh. Through its 6 O, Ca shares faces with 2 Rh, edges with 9 Ba, and corners with 6 Ba. Through its 6 O, Rh shares faces with 6 Ba and 2 Ca, and corners with 6 Ba.", "The relaxed crystal is itself among the listed phases, one built by analogy with a form of NaBa₃RhO₆.", "The magnetic order is undecided, since the lowest states are too close to rank with confidence.", "A distortion to a lower symmetry strains the crystal by up to 0.7% and shifts atoms by up to 0.04 Å, which is averaged out in the structure that is given. Before that averaging, Rh has 6 O (4 at 2.03 and 2 at 2.10 Å).", "The band gap is direct, at Γ. Both edges of the gap belong to the minority spin. The valence bands are as high at a point near k = (0.15, 0.15, 0), to within 0.01 eV. Here k is in the reciprocal axes of the conventional cell.", "Without a U, the gap in r²SCAN of a compound with moments on an open d shell can be several times too narrow."]}, "run_times": {"relaxation_and_ground_state": ["The learned potential PET-MAD, first guess at the structure, which DFT may not use (22 atoms): 14 s on 4 vCPUs (AMD EPYC).", "r²SCAN single point, 3 runs (22 atoms): from 13 s (108 k-points, light settings) to 26 s (32 k-points, spin-polarised) on 4 vCPUs (AMD EPYC), summing to 52 s.", "r²SCAN single point, 21 runs (spin-polarised): from 10 s (22 atoms, 100 k-points, light settings) to 83 s (44 atoms, 64 k-points) on 16 vCPUs (AMD EPYC), summing to 11 min.", "r²SCAN relaxation, 6 runs (spin-polarised): from 21 s (22 atoms, 112 k-points, 5 steps) to 2.4 min (44 atoms, 60 k-points, 10 steps) on 16 vCPUs (AMD EPYC), summing to 8.0 min.", "r²SCAN single point, 2 runs (spin-polarised, light settings): 27 s (22 atoms, 108 k-points) and 48 s (44 atoms, 50 k-points) on 16 vCPUs (AMD EPYC).", "r²SCAN single point with band energies, 2 runs (22 atoms, 120 k-points, spin-polarised): 25 s (bands at 19 k-points) and 41 s (bands at 119 k-points) on 16 vCPUs (AMD EPYC).", "Together these used 5.8 vCPU-hours."]}}